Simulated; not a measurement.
{"material": "amorphous Y₀.₉Sc₀.₁O₁.₅ on 4H-SiC", "family": "amorphous insulators on GaN and silicon carbide", "design": {"channel": "4H-SiC", "host": "Y", "guest": "Sc", "share": 0.1, "nitrogen": 0}, "what": "one periodic stack of amorphous Y₀.₉Sc₀.₁O₁.₅ and 4H-SiC(0001), with two interfaces", "formula": "Sc4Y34C120H24O69Si120", "method": "Quenched from the melt with the learned potential PET-MAD, and partly relaxed in r²SCAN with the channel's inner planes held. The barriers use this stack's line-up, HSE06 edges for the channel, and dielectric-dependent PBE0 edges for the vibrating glass. The channel is two mirrored halves, whose backs are capped with hydrogen and face each other across a gap.", "check_against_measurements": {"summary": "Barriers for holes were compared with 18 photoemission values from three groups, mostly of simple oxides on GaN. A change of insulator within one group's values was 0.63 eV off, against 1.03 eV for predicting no change, but among the metal oxides alone it was hardly better than predicting no change. Barriers for electrons failed the same check (1.6 eV off, no better than no change), and oxynitrides, the interface's own dipole and the other properties are unchecked.", "properties": {"barrier for holes": {"bar": "missed, with an error in a change of 0.63 eV, where 0.5 was allowed and predicting no change gives 1.03", "least_change_taken_as_resolved": "0.65 eV"}}, "failed": {"barrier for electrons": "an error in a change of 1.63 eV, against a bar of 0.50 and 1.60 for predicting no change"}}, "known_limit": "Against 12 measured cases on GaN and SiC, ten of this method's conduction edges were within about 0.8 eV, as often high as low. MgO's was about 3 eV too low, and that of an oxide of Al and Ti 1.5 eV too high. So a change in the barrier for electrons between insulators was no better than predicting none.", "caveats": ["By our own rule, a cell is partly crystallised if its cations' strongest Bragg peak is over half a perfect crystal's. Glassy ones have 0.15 to 0.4 of it, and some lie between.", "The hybrid's gaps of these glasses can miss those of real films by about 2 eV either way. Silica's is 9.9 eV against a measured 8.9 (Afanas'ev and Stesmans, 2000), and MgO's barriers on GaN are 2.3 eV for holes and 0.1 for electrons, against a measured 1.2 and 2.8 (Supardan and colleagues, 2019)."], "quench_ps": 13.8, "partly_crystallised": false, "strongest_bragg_peak_of_the_cations": 0.21, "barriers_ev": {"electrons": 0.427, "holes": 2.091}, "r2scan_gap_at_one_k_point_ev": 1.928, "largest_force_left_ev_angstrom": 0.083, "structure_from_learned_potential": {"lattice_angstrom": [[9.228, 5.328, 0.0], [-9.228, 5.328, 0.0], [0.0, 0.0, 47.134]], "sites_fractional": [["Si", 0.9943, 0.4985, 0.5825], ["Si", 0.1646, 0.8363, 0.5804], ["Si", 0.9994, 0.0022, 0.5823], ["Si", 0.1645, 0.3361, 0.5838], ["Si", 0.3295, 0.6708, 0.5811], ["Si", 0.3307, 0.1678, 0.5826], ["Si", 0.4983, 0.5029, 0.5817], ["Si", 0.6615, 0.8332, 0.5787], ["Si", 0.5046, 0.0032, 0.5811], ["Si", 0.6662, 0.3357, 0.5822], ["Si", 0.8319, 0.6688, 0.5816], ["Si", 0.834, 0.1705, 0.5809], ["C", 0.1613, 0.6666, 0.5685], ["C", 0.3345, 0.003, 0.5685], ["C", 0.1653, 0.1694, 0.5692], ["C", 0.3311, 0.5021, 0.5691], ["C", 0.4958, 0.8343, 0.5668], ["C", 0.4982, 0.3347, 0.5694], ["C", 0.6652, 0.6664, 0.5677], ["C", 0.833, 0.0019, 0.5683], ["C", 0.668, 0.1711, 0.5679], ["C", 0.8311, 0.5017, 0.5684], ["C", 0.9974, 0.8357, 0.5682], ["C", 0.0007, 0.3363, 0.5684], ["Si", 0.1654, 0.6662, 0.5282], ["Si", 0.3337, 0.0008, 0.5282], ["Si", 0.1663, 0.1673, 0.5286], ["Si", 0.3326, 0.5, 0.5285], ["Si", 0.4988, 0.8334, 0.5274], ["Si", 0.4996, 0.3334, 0.5285], ["Si", 0.6663, 0.666, 0.5277], ["Si", 0.8339, 0.0007, 0.528], ["Si", 0.6669, 0.1677, 0.528], ["Si", 0.833, 0.5001, 0.5282], ["Si", 0.9993, 0.8338, 0.528], ["Si", 0.0005, 0.3341, 0.5283], ["C", 0.1667, 0.5, 0.5148], ["C", 0.3333, 0.8333, 0.5148], ["C", 0.1667, 1.0, 0.5148], ["C", 0.3333, 0.3333, 0.5148], ["C", 0.5, 0.6667, 0.5148], ["C", 0.5, 0.1667, 0.5148], ["C", 0.6667, 0.5, 0.5148], ["C", 0.8333, 0.8333, 0.5148], ["C", 0.6667, 1.0, 0.5148], ["C", 0.8333, 0.3333, 0.5148], ["C", 0.0, 0.6667, 0.5148], ["C", 0.0, 0.1667, 0.5148], ["Si", 0.1667, 0.5, 0.4746], ["Si", 0.3333, 0.8333, 0.4746], ["Si", 0.1667, 1.0, 0.4746], ["Si", 0.3333, 0.3333, 0.4746], ["Si", 0.5, 0.6667, 0.4746], ["Si", 0.5, 0.1667, 0.4746], ["Si", 0.6667, 0.5, 0.4746], ["Si", 0.8333, 0.8333, 0.4746], ["Si", 0.6667, 1.0, 0.4746], ["Si", 0.8333, 0.3333, 0.4746], ["Si", 0.0, 0.6667, 0.4746], ["Si", 0.0, 0.1667, 0.4746], ["C", 0.1667, 0.6667, 0.4612], ["C", 0.3333, 0.0, 0.4612], ["C", 0.1667, 0.1667, 0.4612], ["C", 0.3333, 0.5, 0.4612], ["C", 0.5, 0.8333, 0.4612], ["C", 0.5, 0.3333, 0.4612], ["C", 0.6667, 0.6667, 0.4612], ["C", 0.8333, 0.0, 0.4612], ["C", 0.6667, 0.1667, 0.4612], ["C", 0.8333, 0.5, 0.4612], ["C", 0.0, 0.8333, 0.4612], ["C", 0.0, 0.3333, 0.4612], ["Si", 0.1667, 0.6667, 0.4211], ["Si", 0.3333, 0.0, 0.4211], ["Si", 0.1667, 0.1667, 0.4211], ["Si", 0.3333, 0.5, 0.4211], ["Si", 0.5, 0.8333, 0.4211], ["Si", 0.5, 0.3333, 0.4211], ["Si", 0.6667, 0.6667, 0.4211], ["Si", 0.8333, 0.0, 0.4211], ["Si", 0.6667, 0.1667, 0.4211], ["Si", 0.8333, 0.5, 0.4211], ["Si", 0.0, 0.8333, 0.4211], ["Si", 0.0, 0.3333, 0.4211], ["C", 1.0, 0.5, 0.4079], ["C", 0.1667, 0.8333, 0.4079], ["C", 0.0, 0.0, 0.4079], ["C", 0.1667, 0.3333, 0.4079], ["C", 0.3333, 0.6667, 0.4079], ["C", 0.3333, 0.1667, 0.4079], ["C", 0.5, 0.5, 0.4079], ["C", 0.6667, 0.8333, 0.4079], ["C", 0.5, 1.0, 0.4079], ["C", 0.6667, 0.3333, 0.4079], ["C", 0.8333, 0.6667, 0.4079], ["C", 0.8333, 0.1667, 0.4079], ["Si", 1.0, 0.5, 0.3677], ["Si", 0.1667, 0.8333, 0.3677], ["Si", 0.0, 0.0, 0.3677], ["Si", 0.1667, 0.3333, 0.3677], ["Si", 0.3333, 0.6667, 0.3677], ["Si", 0.3333, 0.1667, 0.3677], ["Si", 0.5, 0.5, 0.3677], ["Si", 0.6667, 0.8333, 0.3677], ["Si", 0.5, 1.0, 0.3677], ["Si", 0.6667, 0.3333, 0.3677], ["Si", 0.8333, 0.6667, 0.3677], ["Si", 0.8333, 0.1667, 0.3677], ["C", 0.1667, 0.6667, 0.3544], ["C", 0.3333, 0.0, 0.3544], ["C", 0.1667, 0.1667, 0.3544], ["C", 0.3333, 0.5, 0.3544], ["C", 0.5, 0.8333, 0.3544], ["C", 0.5, 0.3333, 0.3544], ["C", 0.6667, 0.6667, 0.3544], ["C", 0.8333, 0.0, 0.3544], ["C", 0.6667, 0.1667, 0.3544], ["C", 0.8333, 0.5, 0.3544], ["C", 0.0, 0.8333, 0.3544], ["C", 0.0, 0.3333, 0.3544], ["H", 0.1667, 0.6667, 0.3317], ["H", 0.3333, 0.0, 0.3317], ["H", 0.1667, 0.1667, 0.3317], ["H", 0.3333, 0.5, 0.3317], ["H", 0.5, 0.8333, 0.3317], ["H", 0.5, 0.3333, 0.3317], ["H", 0.6667, 0.6667, 0.3317], ["H", 0.8333, 0.0, 0.3317], ["H", 0.6667, 0.1667, 0.3317], ["H", 0.8333, 0.5, 0.3317], ["H", 0.0, 0.8333, 0.3317], ["H", 0.0, 0.3333, 0.3317], ["Si", 0.0048, 0.4993, 0.9978], ["Si", 0.1726, 0.8481, 0.9996], ["Si", 0.9975, 0.9986, 0.9988], ["Si", 0.1722, 0.3363, 0.9999], ["Si", 0.3358, 0.6687, 0.0075], ["Si", 0.341, 0.1765, 0.9976], ["Si", 0.5118, 0.5073, 0.9991], ["Si", 0.6693, 0.8351, 0.9999], ["Si", 0.5023, 0.0013, 0.9992], ["Si", 0.6693, 0.3353, 0.9984], ["Si", 0.8448, 0.6685, 0.9999], ["Si", 0.8379, 0.1702, 0.9986], ["C", 0.1685, 0.6722, 0.012], ["C", 0.3403, 0.0086, 0.0128], ["C", 0.1687, 0.167, 0.0122], ["C", 0.34, 0.5032, 0.0134], ["C", 0.5029, 0.8354, 0.0139], ["C", 0.5047, 0.3385, 0.0129], ["C", 0.6757, 0.6718, 0.0131], ["C", 0.8341, 0.0026, 0.0128], ["C", 0.6696, 0.1675, 0.0125], ["C", 0.8389, 0.4993, 0.0126], ["C", 0.0042, 0.8377, 0.014], ["C", 0.0044, 0.3356, 0.0129], ["Si", 0.1657, 0.6675, 0.0536], ["Si", 0.3347, 0.0026, 0.0529], ["Si", 0.1668, 0.166, 0.0526], ["Si", 0.3346, 0.4997, 0.054], ["Si", 0.5011, 0.8344, 0.0543], ["Si", 0.5009, 0.3339, 0.0528], ["Si", 0.6688, 0.6674, 0.0531], ["Si", 0.8338, 0.0007, 0.053], ["Si", 0.6672, 0.1672, 0.0527], ["Si", 0.834, 0.4991, 0.0528], ["Si", 0.0006, 0.8346, 0.0534], ["Si", 0.9997, 0.3332, 0.0529], ["C", 0.1667, 0.5, 0.0667], ["C", 0.3333, 0.8333, 0.0667], ["C", 0.1667, 1.0, 0.0667], ["C", 0.3333, 0.3333, 0.0667], ["C", 0.5, 0.6667, 0.0667], ["C", 0.5, 0.1667, 0.0667], ["C", 0.6667, 0.5, 0.0667], ["C", 0.8333, 0.8333, 0.0667], ["C", 0.6667, 1.0, 0.0667], ["C", 0.8333, 0.3333, 0.0667], ["C", 0.0, 0.6667, 0.0667], ["C", 0.0, 0.1667, 0.0667], ["Si", 0.1667, 0.5, 0.1068], ["Si", 0.3333, 0.8333, 0.1068], ["Si", 0.1667, 1.0, 0.1068], ["Si", 0.3333, 0.3333, 0.1068], ["Si", 0.5, 0.6667, 0.1068], ["Si", 0.5, 0.1667, 0.1068], ["Si", 0.6667, 0.5, 0.1068], ["Si", 0.8333, 0.8333, 0.1068], ["Si", 0.6667, 1.0, 0.1068], ["Si", 0.8333, 0.3333, 0.1068], ["Si", 0.0, 0.6667, 0.1068], ["Si", 0.0, 0.1667, 0.1068], ["C", 0.1667, 0.6667, 0.1202], ["C", 0.3333, 0.0, 0.1202], ["C", 0.1667, 0.1667, 0.1202], ["C", 0.3333, 0.5, 0.1202], ["C", 0.5, 0.8333, 0.1202], ["C", 0.5, 0.3333, 0.1202], ["C", 0.6667, 0.6667, 0.1202], ["C", 0.8333, 0.0, 0.1202], ["C", 0.6667, 0.1667, 0.1202], ["C", 0.8333, 0.5, 0.1202], ["C", 0.0, 0.8333, 0.1202], ["C", 0.0, 0.3333, 0.1202], ["Si", 0.1667, 0.6667, 0.1603], ["Si", 0.3333, 0.0, 0.1603], ["Si", 0.1667, 0.1667, 0.1603], ["Si", 0.3333, 0.5, 0.1603], ["Si", 0.5, 0.8333, 0.1603], ["Si", 0.5, 0.3333, 0.1603], ["Si", 0.6667, 0.6667, 0.1603], ["Si", 0.8333, 0.0, 0.1603], ["Si", 0.6667, 0.1667, 0.1603], ["Si", 0.8333, 0.5, 0.1603], ["Si", 0.0, 0.8333, 0.1603], ["Si", 0.0, 0.3333, 0.1603], ["C", 1.0, 0.5, 0.1735], ["C", 0.1667, 0.8333, 0.1735], ["C", 0.0, 0.0, 0.1735], ["C", 0.1667, 0.3333, 0.1735], ["C", 0.3333, 0.6667, 0.1735], ["C", 0.3333, 0.1667, 0.1735], ["C", 0.5, 0.5, 0.1735], ["C", 0.6667, 0.8333, 0.1735], ["C", 0.5, 1.0, 0.1735], ["C", 0.6667, 0.3333, 0.1735], ["C", 0.8333, 0.6667, 0.1735], ["C", 0.8333, 0.1667, 0.1735], ["Si", 1.0, 0.5, 0.2137], ["Si", 0.1667, 0.8333, 0.2137], ["Si", 0.0, 0.0, 0.2137], ["Si", 0.1667, 0.3333, 0.2137], ["Si", 0.3333, 0.6667, 0.2137], ["Si", 0.3333, 0.1667, 0.2137], ["Si", 0.5, 0.5, 0.2137], ["Si", 0.6667, 0.8333, 0.2137], ["Si", 0.5, 1.0, 0.2137], ["Si", 0.6667, 0.3333, 0.2137], ["Si", 0.8333, 0.6667, 0.2137], ["Si", 0.8333, 0.1667, 0.2137], ["C", 0.1667, 0.6667, 0.2271], ["C", 0.3333, 0.0, 0.2271], ["C", 0.1667, 0.1667, 0.2271], ["C", 0.3333, 0.5, 0.2271], ["C", 0.5, 0.8333, 0.2271], ["C", 0.5, 0.3333, 0.2271], ["C", 0.6667, 0.6667, 0.2271], ["C", 0.8333, 0.0, 0.2271], ["C", 0.6667, 0.1667, 0.2271], ["C", 0.8333, 0.5, 0.2271], ["C", 0.0, 0.8333, 0.2271], ["C", 0.0, 0.3333, 0.2271], ["H", 0.1667, 0.6667, 0.2498], ["H", 0.3333, 0.0, 0.2498], ["H", 0.1667, 0.1667, 0.2498], ["H", 0.3333, 0.5, 0.2498], ["H", 0.5, 0.8333, 0.2498], ["H", 0.5, 0.3333, 0.2498], ["H", 0.6667, 0.6667, 0.2498], ["H", 0.8333, 0.0, 0.2498], ["H", 0.6667, 0.1667, 0.2498], ["H", 0.8333, 0.5, 0.2498], ["H", 0.0, 0.8333, 0.2498], ["H", 0.0, 0.3333, 0.2498], ["O", 0.3008, 0.1903, 0.8184], ["Y", 0.4846, 0.2075, 0.7102], ["Y", 0.9289, 0.9846, 0.8039], ["Y", 0.1487, 0.5541, 0.6503], ["O", 0.2992, 0.0971, 0.6762], ["Y", 0.3697, 0.902, 0.8829], ["O", 0.5238, 0.5204, 0.9651], ["O", 0.8976, 0.6518, 0.9074], ["O", 0.4443, 0.0877, 0.8523], ["O", 0.7953, 0.0881, 0.7981], ["O", 0.8888, 0.6183, 0.8504], ["O", 0.7599, 0.1262, 0.6691], ["O", 0.8358, 0.6454, 0.6765], ["O", 0.8351, 0.173, 0.6156], ["Y", 0.4942, 0.3217, 0.8454], ["O", 0.2856, 0.7188, 0.9195], ["O", 0.6452, 0.8269, 0.6127], ["O", 0.9721, 0.9707, 0.673], ["Y", 0.9999, 0.8056, 0.649], ["Y", 0.666, 0.0282, 0.7568], ["O", 0.5359, 0.8835, 0.8525], ["O", 0.8688, 0.6709, 0.966], ["O", 0.5502, 0.3505, 0.8959], ["O", 0.2022, 0.802, 0.8514], ["Y", 0.1612, 0.0637, 0.9353], ["O", 0.1016, 0.0673, 0.7683], ["Y", 0.3504, 0.9919, 0.6407], ["Y", 0.0062, 0.7811, 0.7669], ["O", 0.2524, 0.6285, 0.7261], ["O", 0.055, 0.8584, 0.8132], ["O", 0.9789, 0.9837, 0.9643], ["O", 0.3451, 0.1907, 0.9629], ["Y", 0.1731, 0.1867, 0.6504], ["O", 0.8468, 0.1811, 0.9634], ["O", 0.0261, 0.5038, 0.9631], ["O", 0.6496, 0.3432, 0.6776], ["Y", 0.7646, 0.7895, 0.7032], ["Y", 0.7788, 0.4465, 0.8842], ["O", 0.352, 0.4786, 0.7648], ["O", 0.5688, 0.9643, 0.9105], ["O", 0.1633, 0.3366, 0.6188], ["Y", 0.9027, 0.2227, 0.7043], ["O", 0.8006, 0.2832, 0.7382], ["Y", 0.0576, 0.6428, 0.8223], ["Sc", 0.4841, 0.6681, 0.6391], ["O", 0.1881, 0.3514, 0.9662], ["O", 0.1993, 0.7777, 0.666], ["Y", 0.3252, 0.4701, 0.7121], ["Y", 0.3382, 0.6735, 0.7683], ["Y", 0.9918, 0.8289, 0.8738], ["Y", 0.6453, 0.7839, 0.8731], ["Y", 0.2974, 0.9794, 0.8162], ["O", 0.1628, 0.8447, 0.615], ["Y", 0.8115, 0.4861, 0.7114], ["Y", 0.7086, 0.3478, 0.7813], ["Y", 0.6445, 0.0939, 0.8314], ["O", 0.6537, 0.8309, 0.9655], ["Y", 0.7705, 0.7545, 0.9372], ["O", 0.3197, 0.2512, 0.7283], ["Y", 0.6641, 0.506, 0.6467], ["O", 0.9009, 0.5589, 0.7876], ["O", 0.1959, 0.2668, 0.9145], ["O", 0.6134, 0.3842, 0.7423], ["O", 0.5557, 0.6039, 0.715], ["O", 0.1775, 0.9198, 0.905], ["O", 0.5476, 0.6645, 0.9151], ["O", 0.8319, 0.6693, 0.6168], ["O", 0.5041, 0.5131, 0.6172], ["O", 0.3239, 0.1619, 0.6177], ["O", 0.8307, 0.6748, 0.7347], ["Sc", 0.7526, 0.6448, 0.8235], ["O", 0.7982, 0.7697, 0.7862], ["O", 0.2184, 0.7668, 0.7877], ["O", 0.3333, 0.5462, 0.6677], ["O", 0.5785, 0.4457, 0.7979], ["O", 0.7082, 0.3268, 0.8382], ["O", 0.9807, 0.4846, 0.6174], ["O", 0.8285, 0.8505, 0.8425], ["O", 0.5602, 0.7977, 0.7627], ["O", 0.1746, 0.87, 0.9657], ["O", 0.5375, 0.1021, 0.7909], ["Y", 0.0355, 0.3266, 0.9343], ["O", 0.853, 0.3197, 0.9085], ["Y", 0.6176, 0.603, 0.7598], ["Y", 0.6663, 0.169, 0.9367], ["O", 0.6553, 0.7684, 0.6637], ["O", 0.8569, 0.8872, 0.9003], ["O", 0.8457, 0.0135, 0.7258], ["O", 0.1263, 0.8782, 0.7268], ["Y", 0.1022, 0.0685, 0.7201], ["Sc", 0.4831, 0.8029, 0.9368], ["Sc", 0.7999, 0.2968, 0.6452], ["O", 0.3253, 0.676, 0.6161], ["O", 0.999, 0.0018, 0.6179], ["O", 0.6628, 0.3259, 0.9644], ["O", 0.4842, 0.0111, 0.7233], ["Y", 0.2783, 0.8301, 0.7098], ["O", 0.5189, 0.0086, 0.6155], ["Y", 0.4287, 0.4111, 0.9262], ["O", 0.5943, 0.5714, 0.8519], ["Y", 0.0813, 0.6989, 0.9354], ["Y", 0.331, 0.2737, 0.7755], ["Y", 0.798, 0.9815, 0.6427], ["O", 0.5026, 0.9819, 0.9649], ["O", 0.6732, 0.3435, 0.6175], ["O", 0.9474, 0.4225, 0.6769], ["O", 0.1232, 0.2646, 0.6924]]}, "structure_after_r2scan": {"lattice_angstrom": [[9.228, 5.328, 0.0], [-9.228, 5.328, 0.0], [0.0, 0.0, 47.134]], "sites_fractional": [["Si", 0.9926, 0.4965, 0.5822], ["Si", 0.1624, 0.8325, 0.5804], ["Si", 0.9976, 0.9986, 0.5822], ["Si", 0.1627, 0.3329, 0.5836], ["Si", 0.327, 0.6669, 0.5812], ["Si", 0.33, 0.1637, 0.5827], ["Si", 0.4964, 0.4979, 0.5811], ["Si", 0.6573, 0.8282, 0.5791], ["Si", 0.5037, 0.0012, 0.5812], ["Si", 0.6654, 0.3323, 0.5818], ["Si", 0.8297, 0.6652, 0.5817], ["Si", 0.8322, 0.1657, 0.5817], ["C", 0.1603, 0.6641, 0.5683], ["C", 0.3329, 0.9995, 0.5686], ["C", 0.1644, 0.1665, 0.5694], ["C", 0.3297, 0.4991, 0.569], ["C", 0.4937, 0.8317, 0.567], ["C", 0.4968, 0.3307, 0.5691], ["C", 0.6634, 0.6636, 0.5677], ["C", 0.8301, 0.9974, 0.5686], ["C", 0.6675, 0.1681, 0.568], ["C", 0.8295, 0.4993, 0.5682], ["C", 0.9959, 0.8326, 0.5682], ["C", 0.9983, 0.3326, 0.5687], ["Si", 0.1653, 0.6658, 0.5282], ["Si", 0.3336, 0.0002, 0.5283], ["Si", 0.1663, 0.1668, 0.5287], ["Si", 0.3323, 0.4996, 0.5284], ["Si", 0.4983, 0.833, 0.5276], ["Si", 0.4993, 0.3326, 0.5284], ["Si", 0.6662, 0.6657, 0.5278], ["Si", 0.8333, 0.9998, 0.5282], ["Si", 0.6671, 0.1673, 0.5281], ["Si", 0.8327, 0.4998, 0.5282], ["Si", 0.9989, 0.8332, 0.5281], ["Si", 0.9999, 0.3333, 0.5285], ["C", 0.1667, 0.5, 0.5148], ["C", 0.3333, 0.8333, 0.5148], ["C", 0.1667, 1.0, 0.5148], ["C", 0.3333, 0.3333, 0.5148], ["C", 0.5, 0.6667, 0.5148], ["C", 0.5, 0.1667, 0.5148], ["C", 0.6667, 0.5, 0.5148], ["C", 0.8333, 0.8333, 0.5148], ["C", 0.6667, 1.0, 0.5148], ["C", 0.8333, 0.3333, 0.5148], ["C", 0.0, 0.6667, 0.5148], ["C", 0.0, 0.1667, 0.5148], ["Si", 0.1667, 0.5, 0.4746], ["Si", 0.3333, 0.8333, 0.4746], ["Si", 0.1667, 1.0, 0.4746], ["Si", 0.3333, 0.3333, 0.4746], ["Si", 0.5, 0.6667, 0.4746], ["Si", 0.5, 0.1667, 0.4746], ["Si", 0.6667, 0.5, 0.4746], ["Si", 0.8333, 0.8333, 0.4746], ["Si", 0.6667, 1.0, 0.4746], ["Si", 0.8333, 0.3333, 0.4746], ["Si", 0.0, 0.6667, 0.4746], ["Si", 0.0, 0.1667, 0.4746], ["C", 0.1667, 0.6667, 0.4612], ["C", 0.3333, 0.0, 0.4612], ["C", 0.1667, 0.1667, 0.4612], ["C", 0.3333, 0.5, 0.4612], ["C", 0.5, 0.8333, 0.4612], ["C", 0.5, 0.3333, 0.4612], ["C", 0.6667, 0.6667, 0.4612], ["C", 0.8333, 0.0, 0.4612], ["C", 0.6667, 0.1667, 0.4612], ["C", 0.8333, 0.5, 0.4612], ["C", 0.0, 0.8333, 0.4612], ["C", 0.0, 0.3333, 0.4612], ["Si", 0.1667, 0.6667, 0.4211], ["Si", 0.3333, 0.0, 0.4211], ["Si", 0.1667, 0.1667, 0.4211], ["Si", 0.3333, 0.5, 0.4211], ["Si", 0.5, 0.8333, 0.4211], ["Si", 0.5, 0.3333, 0.4211], ["Si", 0.6667, 0.6667, 0.4211], ["Si", 0.8333, 0.0, 0.4211], ["Si", 0.6667, 0.1667, 0.4211], ["Si", 0.8333, 0.5, 0.4211], ["Si", 0.0, 0.8333, 0.4211], ["Si", 0.0, 0.3333, 0.4211], ["C", 1.0, 0.5, 0.4079], ["C", 0.1667, 0.8333, 0.4079], ["C", 0.0, 0.0, 0.4079], ["C", 0.1667, 0.3333, 0.4079], ["C", 0.3333, 0.6667, 0.4079], ["C", 0.3333, 0.1667, 0.4079], ["C", 0.5, 0.5, 0.4079], ["C", 0.6667, 0.8333, 0.4079], ["C", 0.5, 1.0, 0.4079], ["C", 0.6667, 0.3333, 0.4079], ["C", 0.8333, 0.6667, 0.4079], ["C", 0.8333, 0.1667, 0.4079], ["Si", 1.0, 0.5, 0.3677], ["Si", 0.1667, 0.8333, 0.3677], ["Si", 0.0, 0.0, 0.3677], ["Si", 0.1667, 0.3333, 0.3677], ["Si", 0.3333, 0.6667, 0.3677], ["Si", 0.3333, 0.1667, 0.3677], ["Si", 0.5, 0.5, 0.3677], ["Si", 0.6667, 0.8333, 0.3677], ["Si", 0.5, 1.0, 0.3677], ["Si", 0.6667, 0.3333, 0.3677], ["Si", 0.8333, 0.6667, 0.3677], ["Si", 0.8333, 0.1667, 0.3677], ["C", 0.1667, 0.6667, 0.3544], ["C", 0.3333, 0.0, 0.3544], ["C", 0.1667, 0.1667, 0.3544], ["C", 0.3333, 0.5, 0.3544], ["C", 0.5, 0.8333, 0.3544], ["C", 0.5, 0.3333, 0.3544], ["C", 0.6667, 0.6667, 0.3544], ["C", 0.8333, 0.0, 0.3544], ["C", 0.6667, 0.1667, 0.3544], ["C", 0.8333, 0.5, 0.3544], ["C", 0.0, 0.8333, 0.3544], ["C", 0.0, 0.3333, 0.3544], ["H", 0.1667, 0.6667, 0.3317], ["H", 0.3333, 0.0, 0.3317], ["H", 0.1667, 0.1667, 0.3317], ["H", 0.3333, 0.5, 0.3317], ["H", 0.5, 0.8333, 0.3317], ["H", 0.5, 0.3333, 0.3317], ["H", 0.6667, 0.6667, 0.3317], ["H", 0.8333, 0.0, 0.3317], ["H", 0.6667, 0.1667, 0.3317], ["H", 0.8333, 0.5, 0.3317], ["H", 0.0, 0.8333, 0.3317], ["H", 0.0, 0.3333, 0.3317], ["Si", 0.0008, 0.4937, 0.9983], ["Si", 0.1697, 0.8424, 0.9994], ["Si", 0.9975, 0.9993, 0.9993], ["Si", 0.1726, 0.3358, 0.9996], ["Si", 0.334, 0.6656, 0.0081], ["Si", 0.3378, 0.1721, 0.9981], ["Si", 0.511, 0.5034, 0.9993], ["Si", 0.6669, 0.8309, 0.9993], ["Si", 0.4992, 0.9972, 0.9996], ["Si", 0.6666, 0.3316, 0.9984], ["Si", 0.8434, 0.6671, 1.0], ["Si", 0.8334, 0.1649, 0.9991], ["C", 0.1662, 0.6679, 0.012], ["C", 0.337, 0.0042, 0.0126], ["C", 0.1684, 0.1669, 0.0124], ["C", 0.3398, 0.5013, 0.0135], ["C", 0.5015, 0.8325, 0.0139], ["C", 0.5024, 0.3347, 0.013], ["C", 0.6741, 0.6689, 0.013], ["C", 0.8314, 0.9987, 0.0128], ["C", 0.6669, 0.1646, 0.0127], ["C", 0.8363, 0.497, 0.0126], ["C", 0.0033, 0.8363, 0.0138], ["C", 0.0026, 0.3313, 0.0128], ["Si", 0.1654, 0.6669, 0.0537], ["Si", 0.334, 0.0019, 0.0528], ["Si", 0.1666, 0.1661, 0.0527], ["Si", 0.3347, 0.4995, 0.0541], ["Si", 0.501, 0.8338, 0.0543], ["Si", 0.5006, 0.3333, 0.0528], ["Si", 0.6688, 0.6671, 0.053], ["Si", 0.8331, 0.9996, 0.0529], ["Si", 0.6666, 0.1666, 0.0528], ["Si", 0.8334, 0.4985, 0.0527], ["Si", 0.0006, 0.8345, 0.0533], ["Si", 0.9994, 0.3321, 0.0529], ["C", 0.1667, 0.5, 0.0667], ["C", 0.3333, 0.8333, 0.0667], ["C", 0.1667, 1.0, 0.0667], ["C", 0.3333, 0.3333, 0.0667], ["C", 0.5, 0.6667, 0.0667], ["C", 0.5, 0.1667, 0.0667], ["C", 0.6667, 0.5, 0.0667], ["C", 0.8333, 0.8333, 0.0667], ["C", 0.6667, 1.0, 0.0667], ["C", 0.8333, 0.3333, 0.0667], ["C", 0.0, 0.6667, 0.0667], ["C", 0.0, 0.1667, 0.0667], ["Si", 0.1667, 0.5, 0.1068], ["Si", 0.3333, 0.8333, 0.1068], ["Si", 0.1667, 1.0, 0.1068], ["Si", 0.3333, 0.3333, 0.1068], ["Si", 0.5, 0.6667, 0.1068], ["Si", 0.5, 0.1667, 0.1068], ["Si", 0.6667, 0.5, 0.1068], ["Si", 0.8333, 0.8333, 0.1068], ["Si", 0.6667, 1.0, 0.1068], ["Si", 0.8333, 0.3333, 0.1068], ["Si", 0.0, 0.6667, 0.1068], ["Si", 0.0, 0.1667, 0.1068], ["C", 0.1667, 0.6667, 0.1202], ["C", 0.3333, 0.0, 0.1202], ["C", 0.1667, 0.1667, 0.1202], ["C", 0.3333, 0.5, 0.1202], ["C", 0.5, 0.8333, 0.1202], ["C", 0.5, 0.3333, 0.1202], ["C", 0.6667, 0.6667, 0.1202], ["C", 0.8333, 0.0, 0.1202], ["C", 0.6667, 0.1667, 0.1202], ["C", 0.8333, 0.5, 0.1202], ["C", 0.0, 0.8333, 0.1202], ["C", 0.0, 0.3333, 0.1202], ["Si", 0.1667, 0.6667, 0.1603], ["Si", 0.3333, 0.0, 0.1603], ["Si", 0.1667, 0.1667, 0.1603], ["Si", 0.3333, 0.5, 0.1603], ["Si", 0.5, 0.8333, 0.1603], ["Si", 0.5, 0.3333, 0.1603], ["Si", 0.6667, 0.6667, 0.1603], ["Si", 0.8333, 0.0, 0.1603], ["Si", 0.6667, 0.1667, 0.1603], ["Si", 0.8333, 0.5, 0.1603], ["Si", 0.0, 0.8333, 0.1603], ["Si", 0.0, 0.3333, 0.1603], ["C", 1.0, 0.5, 0.1735], ["C", 0.1667, 0.8333, 0.1735], ["C", 0.0, 0.0, 0.1735], ["C", 0.1667, 0.3333, 0.1735], ["C", 0.3333, 0.6667, 0.1735], ["C", 0.3333, 0.1667, 0.1735], ["C", 0.5, 0.5, 0.1735], ["C", 0.6667, 0.8333, 0.1735], ["C", 0.5, 1.0, 0.1735], ["C", 0.6667, 0.3333, 0.1735], ["C", 0.8333, 0.6667, 0.1735], ["C", 0.8333, 0.1667, 0.1735], ["Si", 1.0, 0.5, 0.2137], ["Si", 0.1667, 0.8333, 0.2137], ["Si", 0.0, 0.0, 0.2137], ["Si", 0.1667, 0.3333, 0.2137], ["Si", 0.3333, 0.6667, 0.2137], ["Si", 0.3333, 0.1667, 0.2137], ["Si", 0.5, 0.5, 0.2137], ["Si", 0.6667, 0.8333, 0.2137], ["Si", 0.5, 1.0, 0.2137], ["Si", 0.6667, 0.3333, 0.2137], ["Si", 0.8333, 0.6667, 0.2137], ["Si", 0.8333, 0.1667, 0.2137], ["C", 0.1667, 0.6667, 0.2271], ["C", 0.3333, 0.0, 0.2271], ["C", 0.1667, 0.1667, 0.2271], ["C", 0.3333, 0.5, 0.2271], ["C", 0.5, 0.8333, 0.2271], ["C", 0.5, 0.3333, 0.2271], ["C", 0.6667, 0.6667, 0.2271], ["C", 0.8333, 0.0, 0.2271], ["C", 0.6667, 0.1667, 0.2271], ["C", 0.8333, 0.5, 0.2271], ["C", 0.0, 0.8333, 0.2271], ["C", 0.0, 0.3333, 0.2271], ["H", 0.1667, 0.6667, 0.2498], ["H", 0.3333, 0.0, 0.2498], ["H", 0.1667, 0.1667, 0.2498], ["H", 0.3333, 0.5, 0.2498], ["H", 0.5, 0.8333, 0.2498], ["H", 0.5, 0.3333, 0.2498], ["H", 0.6667, 0.6667, 0.2498], ["H", 0.8333, 0.0, 0.2498], ["H", 0.6667, 0.1667, 0.2498], ["H", 0.8333, 0.5, 0.2498], ["H", 0.0, 0.8333, 0.2498], ["H", 0.0, 0.3333, 0.2498], ["O", 0.2692, 0.1481, 0.8184], ["Y", 0.4634, 0.1731, 0.7094], ["Y", 0.8958, 0.9379, 0.8031], ["Y", 0.1337, 0.517, 0.6491], ["O", 0.2779, 0.0674, 0.6758], ["Y", 0.3405, 0.8662, 0.883], ["O", 0.5258, 0.5124, 0.965], ["O", 0.8653, 0.6148, 0.9079], ["O", 0.4145, 0.0465, 0.8515], ["O", 0.764, 0.0447, 0.7974], ["O", 0.8626, 0.5791, 0.8506], ["O", 0.7345, 0.0866, 0.6692], ["O", 0.8297, 0.6134, 0.6768], ["O", 0.8326, 0.1599, 0.6166], ["Y", 0.4639, 0.2768, 0.8455], ["O", 0.2677, 0.7019, 0.9209], ["O", 0.6333, 0.8144, 0.6131], ["O", 0.9542, 0.9342, 0.6736], ["Y", 0.9961, 0.777, 0.6501], ["Y", 0.6415, 0.9868, 0.7554], ["O", 0.5041, 0.8403, 0.8527], ["O", 0.8658, 0.6704, 0.9658], ["O", 0.5252, 0.3116, 0.8982], ["O", 0.1784, 0.7619, 0.8503], ["Y", 0.1542, 0.0353, 0.9363], ["O", 0.0726, 0.0156, 0.7671], ["Y", 0.3436, 0.9717, 0.6407], ["Y", 0.9834, 0.7442, 0.7663], ["O", 0.2292, 0.5876, 0.726], ["O", 0.0242, 0.8148, 0.8128], ["O", 0.9858, 0.9953, 0.9648], ["O", 0.3382, 0.1818, 0.963], ["Y", 0.1667, 0.1702, 0.6482], ["O", 0.8335, 0.1683, 0.964], ["O", 0.016, 0.4899, 0.9637], ["O", 0.6291, 0.3112, 0.6766], ["Y", 0.7477, 0.7517, 0.7029], ["Y", 0.7519, 0.4105, 0.8843], ["O", 0.326, 0.4362, 0.7639], ["O", 0.5429, 0.9504, 0.9104], ["O", 0.1599, 0.3323, 0.6187], ["Y", 0.8826, 0.1847, 0.7038], ["O", 0.782, 0.2442, 0.7378], ["Y", 0.0293, 0.6022, 0.8225], ["Sc", 0.4722, 0.6473, 0.6386], ["O", 0.1948, 0.3582, 0.9657], ["O", 0.1912, 0.7472, 0.6655], ["Y", 0.3048, 0.4335, 0.7114], ["Y", 0.3119, 0.6301, 0.7684], ["Y", 0.955, 0.7889, 0.8744], ["Y", 0.6084, 0.7325, 0.8719], ["Y", 0.2663, 0.9368, 0.8158], ["O", 0.158, 0.8389, 0.615], ["Y", 0.7923, 0.4472, 0.7106], ["Y", 0.6805, 0.3033, 0.7814], ["Y", 0.6127, 0.0494, 0.8312], ["O", 0.645, 0.8181, 0.9648], ["Y", 0.7291, 0.7056, 0.9368], ["O", 0.2972, 0.2114, 0.7284], ["Y", 0.6568, 0.4927, 0.6461], ["O", 0.8623, 0.5206, 0.7894], ["O", 0.1744, 0.2337, 0.9158], ["O", 0.5949, 0.3446, 0.7415], ["O", 0.5363, 0.5589, 0.7135], ["O", 0.1444, 0.8828, 0.904], ["O", 0.5113, 0.631, 0.9149], ["O", 0.8265, 0.6634, 0.6169], ["O", 0.4985, 0.5004, 0.6165], ["O", 0.3231, 0.1525, 0.618], ["O", 0.8082, 0.6339, 0.7345], ["Sc", 0.7268, 0.5991, 0.8223], ["O", 0.7667, 0.7258, 0.7854], ["O", 0.1851, 0.7207, 0.7865], ["O", 0.3234, 0.5159, 0.6672], ["O", 0.5447, 0.3962, 0.7968], ["O", 0.6784, 0.2832, 0.8382], ["O", 0.9794, 0.4871, 0.6169], ["O", 0.7954, 0.8042, 0.8413], ["O", 0.5317, 0.7556, 0.7603], ["O", 0.1688, 0.8551, 0.965], ["O", 0.5064, 0.0595, 0.7904], ["Y", 0.0204, 0.2991, 0.9358], ["O", 0.8424, 0.3001, 0.909], ["Y", 0.5928, 0.5565, 0.7585], ["Y", 0.6505, 0.156, 0.937], ["O", 0.6493, 0.7278, 0.6621], ["O", 0.81, 0.8372, 0.8991], ["O", 0.8218, 0.9738, 0.7251], ["O", 0.1038, 0.8358, 0.7253], ["Y", 0.0842, 0.029, 0.7178], ["Sc", 0.4679, 0.7913, 0.937], ["Sc", 0.7698, 0.2601, 0.6459], ["O", 0.3188, 0.666, 0.6164], ["O", 0.9967, 0.9978, 0.6179], ["O", 0.6579, 0.3192, 0.9644], ["O", 0.4637, 0.9767, 0.7222], ["Y", 0.2601, 0.7904, 0.7094], ["O", 0.5193, 0.0093, 0.6157], ["Y", 0.402, 0.38, 0.9292], ["O", 0.5674, 0.5233, 0.8511], ["Y", 0.0555, 0.6738, 0.936], ["Y", 0.3016, 0.2301, 0.7755], ["Y", 0.7915, 0.9547, 0.6427], ["O", 0.4957, 0.9729, 0.9654], ["O", 0.6701, 0.3355, 0.6171], ["O", 0.9263, 0.3831, 0.6761], ["O", 0.1044, 0.2307, 0.6912]]}, "definitions": "The barrier for holes is the channel's valence edge less the insulator's, and that for electrons is the insulator's conduction edge less the channel's. By our own rule, the glass's valence edge passes over one filled level for every 20 anions, which in oxides usually puts it 0.2 to 0.7 eV under the highest, and with nitrogen can put it further. Its conduction edge passes over up to as many empty levels that are spread over fewer than ten atoms.", "run_times": ["r²SCAN and HSE06 on the channel's crystal (8 atoms): 8 s on 16 vCPUs (Intel Xeon).", "melt, quench and vibrations of the glass with PET-MAD, 6 runs (100 atoms): 819 to 1,998 s each on 4 vCPUs (AMD EPYC, Intel Xeon).", "r²SCAN relaxation of the glass in the DFT code, 6 runs (100 atoms): 170 to 833 s each on 16 vCPUs (AMD EPYC, Intel Xeon).", "levels of the glass in the DFT code, once with HSE06 and twice with dielectric-dependent PBE0, 6 runs (100 atoms): 193 to 390 s each on 16 vCPUs (AMD EPYC).", "melt and quench of the insulator on the channel with PET-MAD, 10 runs (275 atoms): 743 to 4,496 s each on 16 vCPUs (AMD EPYC, Intel Xeon).", "r²SCAN relaxation of the stack in the DFT code, 10 runs (371 atoms): 189 to 1,110 s each on 16 vCPUs (AMD EPYC, Intel Xeon)."]}